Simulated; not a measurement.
{"formula": "Mg3HgS4", "space_group": "P-43m", "property": "self-trapping of a carrier as a small polaron", "of": {"carrier": "electron"}, "method": {"name": "r²SCAN supercell at one k-point, searched from several distortions in PBEsol, with the carrier's self-interaction avoided by taking its energy from an orbital of the distorted, neutral cell and its forces from a run with a twentieth of it, and corrected for the cell's size", "program": "VASP 6.6.1, with our DFT code for the permittivities, and pydefect 0.10.1 for the correction", "known_error": "In 34 cases in oxides and halides, of which only three were free holes, it agreed with measurement on whether a carrier traps itself."}, "notes": ["A starting distortion around a single atom was calculated for Hg, and for no other element.", "The values leave out spin–orbit coupling.", "The remaining notes are on the crystal's structure and ground state.", "The gap in r²SCAN is typically 20 to 30% too narrow, by our tests."], "caution": "Some of these results are doubtful; see the notes after them.", "structure": {"cell": {"a": 5.724}, "sites": [["Mg", "3c", 0, 0.5, 0.5], ["Hg", "1a", 0, 0, 0], ["S", "4e", 0.2587, 0.2587, 0.2587]], "relaxed_in": "r²SCAN", "starting_structure": "a calculated one, made by putting other elements into a structure from the Materials Project or the Crystallography Open Database and relaxing it with the learned potential PET-OMat"}, "values": {"trapping_energy_eV": 0.0}, "ground_state": {"method": "r²SCAN", "program": "our DFT code", "energy_above_hull_meV_per_atom": 34, "magnetic_order": "none"}, "notes_on_the_results": {"notes": ["The supercell has 48 atoms, and its images lie 9.9 Å apart. In that cell, at one mean-value k-point, away from Γ, VASP relaxed one starting distortion with PBEsol, and then with r²SCAN the lowest that stayed localised. In r²SCAN, at that k-point, the undistorted cell's lowest empty orbital is 54% on Hg and 44% on S, counting only what lies within spheres about the atoms, which would miss much of it if it is s-like. The electron's level is the energy of the lowest empty orbital of the distorted, neutral cell.", "A localised electron is only metastable, and costs 0.55 eV more than a free one at the conduction-band bottom. So the trapping energy is given as 0. Its level lies 0.19 eV below that edge, and the distortion costs 0.74 eV.", "43% of its orbital is on one Hg, with 46% in all on four S nearby. The Hg's 4 bonds to S, of 2.57 Å, lengthen by 0.20 Å.", "These energies already include pydefect's correction for the cell's small size, mostly for the ions' polarisation beyond it. It lowers the electron's energy by 0.17 eV and deepens its level by 0.34 eV, but those parts depend on the supercell, and only the totals belong to the crystal. The correction uses a high-frequency permittivity of 4.6, and a static permittivity of 8.5.", "Another form of this crystal is 4 meV per atom lower, so this one may be unstable to a distortion that this supercell can't hold."]}, "run_times": {"this_property": ["Our DFT code, r²SCAN single point (8 atoms, 54 k-points): 3 s on 4 vCPUs (AMD EPYC 9R45).", "Our DFT code, r²SCAN DFPT Γ-point phonons, permittivity and Born charges with their ground state (8 atoms, 5×5×5 k-mesh, further k-points of its own for the field's response): 23 s on 16 vCPUs (AMD EPYC).", "pydefect, finite-size charge corrections, 2 runs: 2 to 3 s each on 4 vCPUs (Intel Xeon)."]}}